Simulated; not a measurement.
{"formula": "Eu3NbO6", "space_group": "P2_1/c", "property": "relaxed structure and formation energy", "method": {"name": "r²SCAN", "program": "dft", "known_error": "On oxides and halides in our tests, it missed measured formation enthalpies by 0.07 eV per atom and volumes by 1% on average. Its competing phases and elements may have used any of our builds. Put on one zero, their energies agreed within 0.13 meV per atom in nine of ten, but about one magnetic run in fifty ended in another state."}, "notes": ["A learned potential took the relaxation's first steps, and DFT finished it. No distortion of lower symmetry was looked for, except any that an order of spins or orbitals brings, so the crystal may be unstable against one.", "The hull is built from a list of measured and predicted phases of these elements, in the same method. Most of those were relaxed by a learned potential and then loosely by DFT, which in a few left the potential's cell as it was.", "In our tests the cohesive energies of 22 transition metals missed by 0.4 eV per atom on average, and a compound carries its elements' errors in proportion.", "A label such as Eu1 counts that element's sites, in the structure's order.", "The formation energy is relative to distorted bcc Eu (antiferromagnetic in r²SCAN), bcc Nb and O₂ molecules.", "Our list of phases has no other structure of this formula, so none was compared.", "r²SCAN can make the volume of a compound of divalent Eu 5% too small.", "r²SCAN can choose the wrong magnetic order, or give one to a crystal that really has none."], "caution": "Some of these results are doubtful; see the notes after them.", "values": {"formation_energy_eV_per_atom": -3.247, "energy_above_hull_meV_per_atom": 0, "cohesive_energy_eV_per_atom": 6.25, "band_gap_eV": 0.06, "gap_is_direct": false, "least_direct_gap_eV": 0.07, "density_g_per_cm3": 7.49, "volume_Å3_per_atom": 14.3, "magnetic_order": "ferromagnetic", "kind_of_order_is_decided_in_this_method": false, "net_moment_μB_per_formula_unit": 20.0, "dimensions_of_bonding": 3, "is_polar": false, "nearest_neighbours_Å": {"Nb–O": 1.99, "Eu–O": 2.35}, "neighbours": {"Eu1": "6 O (2 at 2.35 and 4 at 2.39 Å) [EuO₆ octahedron, angles 85 to 95°]", "Eu2": "8 O at 2.40 to 3.07 Å [1 more O at 3.51 Å]", "Nb": "6 O (2 at 1.99, 2 at 2.01 and 2 at 2.02 Å) [NbO₆ octahedron]", "O1": "1 Nb at 2.01 Å and 3 Eu (1 at 2.39, 1 at 2.40 and 1 at 2.49 Å)", "O2": "1 Nb at 1.99 Å and 4 Eu (2 at 2.35 to 2.41 and 2 at 2.75 to 2.93 Å)", "O3": "1 Nb at 2.02 Å and 4 Eu (3 at 2.39 to 2.65 and 1 at 3.07 Å)"}, "shortest_distances_of_other_pairs_Å": {"Eu–Eu": 3.35, "Eu–Nb": 3.4}, "lowest_mixture_of_other_formulas": [{"formula": "Eu2Nb2O7", "space_group": "Cmc2_1", "share_of_atoms": 0.55, "formation_energy_eV_per_atom": -3.191, "structure_is_by_analogy": true}, {"formula": "Eu3O4", "space_group": "Pnma", "share_of_atoms": 0.233, "formation_energy_eV_per_atom": -3.175, "structure_is_from": "the Materials Project"}, {"formula": "Eu6O7", "space_group": "C2/m", "share_of_atoms": 0.217, "formation_energy_eV_per_atom": -3.15, "structure_is_from": "our own calculations"}], "energy_above_that_mixture_meV_per_atom": -68}, "structure": {"cell": {"a": 5.75, "b": 6.009, "c": 10.078, "beta": 124.76}, "sites": [["Eu", "2a", 0, 0, 0], ["Eu", "4e", 0.2633, 0.0567, 0.7456], ["Nb", "2d", 0.5, 0, 0.5], ["O", "4e", 0.1573, 0.0508, 0.274], ["O", "4e", 0.2732, 0.6786, 0.0546], ["O", "4e", 0.3983, 0.2233, 0.07]], "relaxed_in": "r²SCAN", "before_relaxation": {"source": "a calculated one from the Materials Project", "space_group": "P2_1/c", "cell": {"a": 5.767, "b": 6.036, "c": 10.115, "beta": 124.74}, "sites": [["Eu", "2a", 0, 0, 0], ["Eu", "4e", 0.2634, 0.0575, 0.7456], ["Nb", "2d", 0.5, 0, 0.5], ["O", "4e", 0.1548, 0.052, 0.2729], ["O", "4e", 0.2717, 0.6785, 0.0555], ["O", "4e", 0.3992, 0.2211, 0.0705]]}}, "notes_on_the_results": {"notes": ["Through its 6 O, Eu1 shares faces with 2 Eu, edges with 4 Eu, and corners with 2 Eu (Eu–O–Eu 111°) and 6 Nb. Through its 8 O, Eu2 shares faces with 1 Eu and 1 Nb, edges with 6 Eu and 2 Nb, and corners with 7 Eu and 1 Nb. Through its 6 O, Nb shares faces with 2 Eu, edges with 4 Eu, and corners with 8 Eu.", "The relaxed crystal is itself among the listed phases, one from the Materials Project, and the Materials Project or the COD lists a sample in its space group.", "Its Eu has a moment of about 6 μB, which marks it as trivalent, or nearly so. The real trivalent ion has no moment in its ground state, since its orbital moment, which is left out here, cancels its spin. r²SCAN also puts its one empty majority-spin 4f level at or just above the Fermi level, which closes any real gap or makes it far too narrow.", "The magnetic order is undecided, since the lowest states are too close to rank with confidence.", "The band gap is indirect, from a point near k = (0, 0.26, 0) to the zone-boundary point k = (0.5, 0, 0). Both edges of the gap belong to the majority spin. The least direct gap within one spin lies at the zone-boundary point k = (0.5, 0, 0). r²SCAN puts europium's filled 4f states too high, so the real gap may be much wider than r²SCAN's. Here k is in the reciprocal axes of the conventional cell."]}, "run_times": {"relaxation_and_ground_state": ["r²SCAN single point (20 atoms, 36 k-points, spin-polarised): 26 s on 4 vCPUs (AMD EPYC).", "r²SCAN single point, 26 runs (spin-polarised): from 14 s (20 atoms, 96 k-points, light settings) to 99 s (40 atoms, 150 k-points) on 16 vCPUs (AMD EPYC), summing to 17 min.", "r²SCAN relaxation (20 atoms, 140 k-points, spin-polarised, 5 steps): 40 s on 16 vCPUs (AMD EPYC).", "r²SCAN single point with band energies, 3 runs (20 atoms, 300 k-points, spin-polarised): from 42 s (bands at 10 k-points) to 61 s (bands at 253 k-points) on 16 vCPUs (AMD EPYC), summing to 2.6 min.", "Together these used 5.4 vCPU-hours."]}}